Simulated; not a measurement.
{"formula": "Y3CuO6", "space_group": "P-1", "property": "phonon spectrum", "method": {"name": "harmonic phonons by finite displacements in r²SCAN", "program": "The DFT code for the forces and phonopy 4.13 for the interpolation, with our own scripts for the force constants and sums", "known_error": "In our tests of r²SCAN on insulators without moments, the highest optical frequency at Γ, without any longitudinal shift, was typically 1.3% from the measured one (91 crystals) and the entropy at 298 K 1.2% (62), with nine in ten within about 6 and 4%, but one soft polar mode was 30% too low."}, "notes": ["The force constants are from frozen waves at 8 distinct wavevectors, on a superlattice that is at least 7 Å across.", "The LO–TO splitting is from Born charges and ε∞ found by perturbation theory with r²SCAN.", "The optical frequencies at Γ are without the shift of the longitudinal modes.", "The sums over the modes are given whether or not the crystal survives to each temperature, and leave out anharmonicity and thermal expansion.", "An instability between the calculated wavevectors could be missed, as could a weak one to a uniform strain.", "The Debye temperature is that of a Debye spectrum with the same mean frequency, and can lie far from the usual one, which rests on the sound waves.", "The dispersion's lines are in the reciprocal axes of the conventional cell, and run from Γ up to the wave that doubles the primitive cell. A point with * is interpolated, which is least sure for the lowest branches, and can make a real mode imaginary. At ζ = 0 the longitudinal modes have their shift for that direction. On a superlattice under 10 Å across, a low mode with * can be off by half or more, as one was in our test of HfVGe. Here the interpolation may well make the lowest modes too soft.", "Wavevectors q are in the reciprocal axes of the conventional cell.", "The remaining notes are on the crystal's structure and ground state.", "In our tests on oxides and fluorides of Cu or Ag that is beyond divalent, the gap in r²SCAN was typically 45 to 65% narrower than HSE06's, which may itself be too wide."], "caution": "Some of these results are doubtful; see the notes after them.", "values": {"has_imaginary_modes": null, "highest_frequency_cm-1": 674, "optical_frequencies_at_gamma_cm-1": [98, 143, 148, 162, 183, 191, 221, 253, 272, 278, 294, 334, 337, 364, 366, 375, 376, 387, 410, 456, 467, 484, 514, 561, 621, 627, 639], "highest_longitudinal_frequency_at_gamma_cm-1": 674, "frequencies_at_zone_boundary_cm-1": {"q = (1/2, 0, 1/2)": [9, 133, 142, 156, 169, 176, 185, 187, 217, 231, 254, 276, 278, 321, 324, 344, 346, 356, 367, 406, 421, 450, 473, 499, 509, 534, 570, 576, 610, 637], "q = (1/2, 0, 0)": [36, 135, 137, 163, 164, 174, 174, 207, 220, 232, 233, 269, 275, 297, 305, 327, 358, 365, 393, 406, 447, 455, 469, 492, 512, 546, 558, 585, 614, 621], "q = (0, 1/2, 1/2)": [47, 97, 120, 136, 142, 161, 167, 189, 204, 217, 238, 249, 279, 304, 321, 357, 371, 374, 379, 411, 414, 437, 458, 464, 511, 550, 592, 593, 603, 665], "q = (1/2, 1/2, 1/2)": [52, 134, 139, 147, 176, 181, 183, 200, 209, 240, 259, 262, 272, 305, 332, 338, 377, 394, 401, 434, 435, 436, 464, 482, 510, 539, 549, 560, 599, 628], "q = (0, 1/2, 0)": [64, 92, 96, 110, 142, 151, 162, 181, 215, 221, 237, 249, 280, 300, 308, 366, 367, 373, 398, 401, 417, 429, 443, 475, 518, 556, 585, 604, 613, 663], "q = (1/2, 1/2, 0)": [66, 117, 125, 157, 162, 183, 186, 203, 228, 232, 253, 265, 275, 295, 297, 348, 400, 401, 418, 419, 423, 444, 464, 502, 522, 525, 547, 553, 604, 618], "q = (0, 0, 1/2)": [71, 85, 88, 92, 107, 161, 161, 182, 187, 239, 254, 272, 292, 306, 321, 335, 342, 356, 383, 388, 406, 429, 458, 469, 508, 558, 594, 618, 626, 665]}, "dispersion_cm-1": {"(ζ, 0, 0)": {"ζ = 0": [0, 0, 0, 98, 143, 150, 162, 188, 193, 223, 253, 272, 279, 294, 334, 360, 366, 374, 376, 387, 410, 452, 467, 478, 514, 539, 563, 621, 627, 650], "ζ = 1/4*": [64, 73, 95, 139, 156, 173, 186, 191, 200, 234, 248, 261, 282, 301, 315, 335, 347, 355, 384, 404, 433, 453, 469, 500, 508, 539, 565, 606, 614, 638], "ζ = 1/2": [36, 135, 137, 163, 164, 174, 174, 207, 220, 232, 233, 269, 275, 297, 305, 327, 358, 365, 393, 406, 447, 455, 469, 492, 512, 546, 558, 585, 614, 621]}, "(0, ζ, 0)": {"ζ = 0": [0, 0, 0, 109, 143, 148, 162, 184, 191, 224, 253, 272, 282, 294, 336, 361, 366, 368, 376, 386, 409, 410, 467, 479, 505, 514, 621, 627, 636, 647], "ζ = 1/4*": [47, 53, 92, 117, 134, 148, 168, 176, 187, 223, 253, 267, 282, 292, 324, 362, 368, 372, 387, 394, 409, 421, 449, 480, 510, 530, 611, 615, 624, 656], "ζ = 1/2": [64, 92, 96, 110, 142, 151, 162, 181, 215, 221, 237, 249, 280, 300, 308, 366, 367, 373, 398, 401, 417, 429, 443, 475, 518, 556, 585, 604, 613, 663]}, "(0, 0, ζ)": {"ζ = 0": [0, 0, 0, 111, 143, 148, 162, 183, 202, 239, 253, 272, 282, 294, 336, 358, 366, 368, 376, 381, 404, 410, 459, 467, 514, 556, 592, 621, 627, 661], "ζ = 1/4*": [40, 49, 72, 108, 124, 141, 160, 184, 223, 228, 244, 279, 283, 297, 336, 346, 355, 356, 375, 391, 405, 421, 459, 467, 511, 557, 593, 619, 627, 663], "ζ = 1/2": [71, 85, 88, 92, 107, 161, 161, 182, 187, 239, 254, 272, 292, 306, 321, 335, 342, 356, 383, 388, 406, 429, 458, 469, 508, 558, 594, 618, 626, 665]}}, "density_of_states": {"bin_width_cm-1": 40, "percent_of_modes": [1, 3, 4, 8, 10, 8, 9, 6, 7, 8, 8, 6, 5, 4, 5, 6, 2]}, "mean_frequency_cm-1": 337, "mean_frequency_by_element_cm-1": {"Y": 189, "Cu": 277, "O": 420}, "debye_temperature_of_the_mean_frequency_K": 646, "widest_gap_cm-1": 0, "zero_point_energy_meV_per_atom": 62.6, "vibrational_free_energy_meV_per_atom": {"50 K": 62, "100 K": 61, "200 K": 52, "298 K": 35, "600 K": -52, "1000 K": -225}, "vibrational_entropy_J_per_K_mol_atoms": {"50 K": 1.3, "100 K": 4.6, "200 K": 12.7, "298 K": 19.8, "600 K": 35.0, "1000 K": 47.2}, "isochoric_heat_capacity_J_per_K_mol_atoms": {"50 K": 2.6, "100 K": 7.7, "200 K": 15.7, "298 K": 19.6, "600 K": 23.4, "1000 K": 24.4}, "isochoric_specific_heat_at_298_K_J_per_g_K": 0.461, "mean_on_site_force_constant_N_per_m": {"Y": 232, "Cu": 384, "O": 184}, "rms_displacement_along_one_axis_at_298_K_Å": null, "rms_displacement_along_one_axis_at_0_K_Å": null, "rms_displacement_by_axis_at_298_K_Å": null}, "structure": {"cell": {"a": 3.579, "b": 5.394, "c": 6.826, "alpha": 91.11, "beta": 102.29, "gamma": 91.53}, "sites": [["Y", "1a", 0, 0, 0], ["Y", "2i", 0.3908, 0.468, 0.73], ["Cu", "1b", 0, 0, 0.5], ["O", "2i", 0.1236, 0.8049, 0.302], ["O", "2i", 0.1499, 0.2904, 0.388], ["O", "2i", 0.4798, 0.7428, 0.9788]], "relaxed_in": "r²SCAN", "starting_structure": "a calculated one from the Open Quantum Materials Database"}, "ground_state": {"method": "r²SCAN", "program": "dft", "energy_above_hull_meV_per_atom": 20, "magnetic_order": "none"}, "notes_on_the_results": {"notes": ["No mode is imaginary at the wavevectors that were calculated. Between them the interpolation dips to 15i cm⁻¹ in a few modes, which is probably its own error. Calculated directly at q = (−3/8, 1/8, 5/8), where it gave 11i, the lowest mode is 28 cm⁻¹.", "The mode of 9 cm⁻¹ at q = (1/2, 0, 1/2) is within the calculation's noise of zero, and so might be imaginary.", "The zone's boundary is listed only where a wave doubles the cell. The softest mode there has 82% of its kinetic energy on Y and 18% on O. Y moves furthest.", "The spectrum has no gap wider than 6 cm⁻¹.", "The displacements are unsettled and may be far off, and the sums at 50 to 200 K are less sure than the rest, since they rest on the longest waves, which the interpolation makes too soft."]}, "run_times": {"this_property": ["r²SCAN single point, 38 runs (10 atoms): from 19 s (192 k-points) to 33 s (256 k-points) on 4 vCPUs (AMD EPYC), summing to 15 min.", "r²SCAN single point, 129 runs: from 8 s (20 atoms, 96 k-points) to 1.9 min (80 atoms, 32 k-points) on 16 vCPUs, summing to 49 min.", "r²SCAN DFPT permittivity and Born charges with their ground state (10 atoms, 192 k-points, further k-points of its own for the field's response): 23 s on 16 vCPUs (AMD EPYC).", "phonopy, phonon spectrum and thermal properties from given force constants (10 atoms): 4 s on 4 vCPUs (Intel Xeon).", "phonopy, phonon density of states from given force constants (10 atoms): 3 s on 4 vCPUs (Intel Xeon).", "phonopy, phonon dispersion from given force constants (10 atoms): 1 s on 4 vCPUs (Intel Xeon).", "Together these used 14 vCPU-hours."]}}